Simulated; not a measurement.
{"formula": "C21H14O2Se", "space_group": "P1", "property": "relaxed structure and formation energy", "method": {"name": "r²SCAN+rVV10", "program": "dft", "known_error": "On molecular and organic crystals with hydrogen in our tests, none with a Hubbard U, it put 14 formation energies 0.1 eV per atom below their measured enthalpies, and made volumes 5% too small, on average. Its competing phases and elements may have used any of our builds. Put on one zero, their energies agreed within 0.13 meV per atom in nine of ten, but about one magnetic run in fifty ended in another state."}, "notes": ["The hull is built from a list of measured and predicted phases of these elements, in the same method. Most of those were relaxed by a learned potential and then loosely by DFT, which in a few left the potential's cell as it was.", "The formation energy leaves out zero-point energy, which matters with so much hydrogen.", "The cohesive energy is relative to free atoms, and not to free molecules.", "An organic compound can lie far above the hull and still keep, since its bonds change only over high barriers.", "The groups are judged by their atoms' distances, and leave out bonds to metals.", "A label such as C1 counts that element's sites, in the structure's order.", "The formation energy is relative to graphite, H₂ molecules, O₂ molecules and trigonal Se.", "Our list of phases has no other structure of this formula, so none was compared.", "In a crystal of molecules, the gap in r²SCAN+rVV10 was typically 35 to 45% narrower than by G₀W₀ in our tests."], "values": {"formation_energy_eV_per_atom": -0.041, "energy_above_hull_meV_per_atom": 212, "cohesive_energy_eV_per_atom": 5.38, "band_gap_eV": 2.4, "gap_is_direct": false, "least_direct_gap_eV": 2.44, "density_g_per_cm3": 1.61, "volume_Å3_per_atom": 10.22, "magnetic_order": "none", "covalent_groups_of_non_metals_per_formula_unit": {"C21H14O2Se": 1}, "dimensions_of_bonding": 0, "is_polar": true, "nearest_neighbours_Å": {"C–H": 1.08, "C–O": 1.21, "C–C": 1.36, "C–Se": 1.92}, "neighbours": {"C1, C2, C3, C4, C5, C6, C7, C9, C10, C13, C14, C15, C19 and C20": "1 H at 1.08 to 1.09 Å and 2 C at 1.38 to 1.40 Å (C–C–C 119 to 121°)", "C8, C12 and C21": "3 C at 1.40 to 1.47 Å", "C11": "2 O at 1.21 and 1.37 Å and 1 C at 1.45 Å", "C16 and C18": "2 C at 1.36 to 1.45 Å (119 to 120° apart) and 1 Se at 1.92 Å", "C17": "2 C at 1.36 and 1.47 Å and 1 O at 1.37 Å", "H1, H2, H3, H4, H5, H6, H7, H8, H9, H10, H11, H12, H13 and H14": "1 C at 1.08 to 1.09 Å", "O1": "1 C at 1.21 Å", "O2": "2 C at 1.37 Å (124° apart)", "Se": "2 C at 1.92 Å (101° apart)"}, "lowest_mixture_of_other_formulas": [{"formula": "C", "share_of_atoms": 0.487}, {"formula": "CH4", "space_group": "I-43m", "share_of_atoms": 0.329, "formation_energy_eV_per_atom": -0.258, "structure_is_from": "the Materials Project"}, {"formula": "H2O", "space_group": "R-3", "share_of_atoms": 0.158, "formation_energy_eV_per_atom": -1.067, "structure_is_from": "the Materials Project"}, {"formula": "Se", "share_of_atoms": 0.026}], "energy_above_that_mixture_meV_per_atom": 212}, "measured": ["Measured at an unlisted temperature: a = 5.909 Å, b = 8.227 Å, c = 8.838 Å, α = 94.30°, β = 102.73° and γ = 93.87° (Journal of Organic Chemistry, 2011; COD 4026533). The relaxed volume is 6.7% smaller. In the measured cell, the relaxed fractional coordinates put every atom but H within 0.13 Å of its measured place, and every H within 0.29 Å. A measured place of H is often rough, above all where it was found with X-rays, which hardly see H and put it too near the atom that it is bonded to.", "Measured: volume 10.96 Å³/atom (293 K, diffraction)."], "structure": {"cell": {"a": 5.898, "b": 8.062, "c": 8.424, "alpha": 91.93, "beta": 102.63, "gamma": 95.43}, "sites": [["C", "1a", 0, 0, 0], ["C", "1a", 0.0289, 0.7687, 0.5724], ["C", "1a", 0.0262, 0.5752, 0.3469], ["C", "1a", 0.076, 0.8432, 0.011], ["C", "1a", 0.145, 0.1363, 0.0859], ["C", "1a", 0.2333, 0.712, 0.6575], ["C", "1a", 0.2311, 0.5196, 0.4327], ["C", "1a", 0.2946, 0.8211, 0.1087], ["C", "1a", 0.3383, 0.5904, 0.5867], ["C", "1a", 0.3604, 0.1156, 0.1833], ["C", "1a", 0.373, 0.6563, 0.1135], ["C", "1a", 0.4398, 0.957, 0.199], ["C", "1a", 0.4438, 0.1475, 0.7394], ["C", "1a", 0.5315, 0.0937, 0.6081], ["C", "1a", 0.5627, 0.2785, 0.8459], ["C", "1a", 0.6591, 0.9263, 0.3039], ["C", "1a", 0.7199, 0.7675, 0.3145], ["C", "1a", 0.7405, 0.1726, 0.5832], ["C", "1a", 0.7723, 0.3555, 0.8206], ["C", "1a", 0.8622, 0.3037, 0.6901], ["C", "1a", 0.9273, 0.7045, 0.4135], ["H", "1a", 0.0898, 0.2604, 0.0748], ["H", "1a", 0.3117, 0.7635, 0.7796], ["H", "1a", 0.3084, 0.4216, 0.3786], ["H", "1a", 0.28, 0.0866, 0.7577], ["H", "1a", 0.4719, 0.2225, 0.2477], ["H", "1a", 0.4995, 0.5479, 0.6524], ["H", "1a", 0.4361, -0.0084, 0.5264], ["H", "1a", 0.4913, 0.3221, 0.9458], ["H", "1a", 0.8704, 0.4561, 0.9033], ["H", "1a", 0.8311, 0.0187, 0.9248], ["H", "1a", 0.9469, 0.862, 0.629], ["H", "1a", 0.945, 0.5209, 0.2262], ["H", "1a", 0.9709, 0.7353, 0.9436], ["H", "1a", 1.0262, 0.3648, 0.6727], ["O", "1a", 0.2724, 0.5316, 0.0353], ["O", "1a", 0.5832, 0.6395, 0.2177], ["Se", "1a", 0.8759, 0.1117, 0.4047]], "relaxed_in": "r²SCAN+rVV10", "before_relaxation": {"source": "a measured one from the Crystallography Open Database", "space_group": "P1", "cell": {"a": 5.909, "b": 8.227, "c": 8.838, "alpha": 94.3, "beta": 102.73, "gamma": 93.87}, "sites": [["C", "1a", 0, 0, 0], ["C", "1a", 0.0048, 0.7676, 0.5621], ["C", "1a", 0.0207, 0.5828, 0.3432], ["C", "1a", 0.0749, 0.8489, 0.0139], ["C", "1a", 0.1413, 0.1337, 0.0833], ["C", "1a", 0.2014, 0.7102, 0.6467], ["C", "1a", 0.2182, 0.5277, 0.4285], ["C", "1a", 0.2882, 0.8236, 0.108], ["C", "1a", 0.3087, 0.591, 0.5768], ["C", "1a", 0.3527, 0.1138, 0.1791], ["C", "1a", 0.3645, 0.6606, 0.1137], ["C", "1a", 0.4309, 0.9576, 0.195], ["C", "1a", 0.4438, 0.1451, 0.7286], ["C", "1a", 0.5273, 0.0919, 0.6009], ["C", "1a", 0.558, 0.2766, 0.8304], ["C", "1a", 0.6486, 0.9262, 0.3002], ["C", "1a", 0.7086, 0.7717, 0.3103], ["C", "1a", 0.7274, 0.1691, 0.5742], ["C", "1a", 0.7588, 0.3548, 0.8043], ["C", "1a", 0.8453, 0.2991, 0.6765], ["C", "1a", 0.9145, 0.7084, 0.4076], ["H", "1a", 0.092, 0.2382, 0.074], ["H", "1a", 0.2618, 0.7508, 0.7498], ["H", "1a", 0.291, 0.446, 0.3841], ["H", "1a", 0.3095, 0.092, 0.7466], ["H", "1a", 0.4447, 0.2048, 0.2339], ["H", "1a", 0.4448, 0.5538, 0.6326], ["H", "1a", 0.4485, 0.0042, 0.5329], ["H", "1a", 0.5001, 0.312, 0.9157], ["H", "1a", 0.8357, 0.4439, 0.8712], ["H", "1a", 0.8565, 0.0141, 0.936], ["H", "1a", 0.9309, 0.8471, 0.6086], ["H", "1a", 0.9573, 0.5365, 0.2422], ["H", "1a", 0.9805, 0.7592, 0.9586], ["H", "1a", 0.9825, 0.3493, 0.6601], ["O", "1a", 0.2684, 0.5392, 0.0368], ["O", "1a", 0.572, 0.6429, 0.2158], ["Se", "1a", 0.8642, 0.1063, 0.4023]]}}, "notes_on_the_results": {"notes": ["DFT reaches this structure both by itself and after a learned potential has taken the relaxation's first steps. No distortion of lower symmetry was looked for, except any that an order of spins or orbitals brings, so the crystal may be unstable against one.", "Its volume ends 7% smaller than in the measured structure from which it began. The calculation leaves out thermal and zero-point expansion.", "The strongest bonds, judged by their lengths, form separate C₂₁H₁₄O₂Se groups, and the shortest contact between those is H–H at 2.27 Å. Between atoms other than H it is C–O at 3.15 Å.", "No moments survive from a start with parallel spins.", "The band gap is indirect, from the zone-boundary point k = (0.5, −0.5, 0) to the zone-boundary point k = (0.5, 0, −0.5). The least direct gap lies at the zone-boundary point k = (0.5, 0, −0.5). Here k is in the reciprocal axes of the conventional cell."]}, "run_times": {"relaxation_and_ground_state": ["The learned potential PET-MAD, first guess at the structure, which DFT may not use (38 atoms): 22 s on 4 vCPUs (Intel Xeon).", "r²SCAN+rVV10 single point, 2 runs (38 atoms, 24 k-points, spin-polarised): 15 to 16 s each on 16 vCPUs (AMD EPYC).", "r²SCAN+rVV10 relaxation, 5 runs (38 atoms): from 12 s (24 k-points, 2 steps) to 30 s (112 k-points, 2 steps) on 16 vCPUs (AMD EPYC), summing to 1.8 min.", "r²SCAN+rVV10 single point with band energies, 2 runs (38 atoms, 24 k-points): 13 s (bands at 30 k-points) and 22 s (bands at 106 k-points) on 16 vCPUs (AMD EPYC).", "Together these used 47 vCPU-minutes."]}}